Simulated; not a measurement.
{"formula": "InTe", "space_group": "I4/mcm", "property": "electron–phonon coupling and superconductivity", "method": {"name": "An attempt at harmonic phonons and their coupling to the electrons by linear response in PBEsol, with spin–orbit coupling", "program": "dft", "known_error": "In our tests on 11 heavy superconductors it gave 0.4 to 3.4 times the measured transition temperatures, and typically 0.8 times."}, "notes": ["The second relaxation and the linear response have no dispersion forces.", "The second relaxation has no spin–orbit coupling.", "It's in PBEsol since the DFT code's linear response in r²SCAN doesn't take spin–orbit coupling.", "The remaining notes are on the crystal's structure and ground state.", "A real form can lie above another if it is made at high pressure or temperature. DFT can also misrank two forms, as r²SCAN puts rutile above anatase, and hcp Co above bcc."], "caution": "The crystal's structure or ground state is in some doubt; see the notes after the results.", "structure": {"cell": {"a": 8.464, "c": 7.159}, "sites": [["In", "4a", 0, 0, 0.25], ["In", "4b", 0, 0.5, 0.25], ["Te", "8h", 0.1827, 0.6827, 0]], "relaxed_in": "r²SCAN+rVV10", "starting_structure": "a calculated one from the Materials Project"}, "values": {"electron_phonon_coupling_lambda": null, "superconducting_temperature_K": null}, "ground_state": {"method": "r²SCAN+rVV10", "program": "dft", "energy_above_hull_meV_per_atom": 67, "magnetic_order": "none"}, "notes_on_the_results": {"notes": ["No value is given. In PBEsol it has an imaginary harmonic phonon, of 3.3i meV at Γ. The crystal may distort, or be held by its atoms' own motion, or the functional may be wrong. A mode this small can also come from too few k-points. In that phonon, Te has 56% of the atoms' mean square displacement and In 44%. That displacement is 56% in the plane of a and b and 44% along c. Of the mean square motion between Te and its nearest neighbours (In), nearly all is across the bonds. The run stops at the first phonon past about 2.5i meV, so any that it hadn't reached may be more strongly imaginary. For the linear response, the crystal was first relaxed again in PBEsol, where its volume is 4.9% smaller.", "The remaining notes are on the crystal's structure and ground state.", "The crystal lies 67 meV per atom above another structure of this formula, one built by analogy with a form of InSe, in space group R3m.", "The ground state's bands, in r²SCAN+rVV10, touch or overlap only slightly, and that functional can close a real gap."]}, "run_times": {"this_property": ["PBEsol single point (8 atoms, 32 k-points): 9 s on 4 vCPUs (AMD EPYC).", "PBEsol relaxation, 3 runs (8 atoms): from 14 s (72 k-points, 7 steps) to 25 s (360 k-points, 4 steps) on 4 vCPUs (AMD EPYC), summing to 56 s.", "PBEsol+SOC DFPT electron–phonon coupling with its ground state, Boltzmann resistivity and Eliashberg equations, stopped early after an imaginary phonon (8 atoms, 4×4×4 k-mesh, 2×2×2 q-mesh): 3.2 min on 60 vCPUs (Intel Xeon).", "Together these used 3.3 vCPU-hours."]}}